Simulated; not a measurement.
{"fragment": "HF", "formula": "HF", "covered_by": "O*, 12 in the cell, or 10.7 a nm²", "face": "Mo(110)", "about": "Part of a network of reactions for the thermal atomic layer deposition of Mo on itself. The slab was cut from the crystal at rev-vdW-DF2's lattice (a = 3.149 Å), and is 6.7 Å thick, with its lowest 50% of atoms held. In rev-vdW-DF2's tests of this slab with Cl, CO and an adatom, a finer k-mesh than the energies' moved an energy of adsorption by up to 0.03 eV (1.5%), a wider cell (where the site was the same) by 0.02 eV (0.8%), and more held layers by 0.02 eV (0.9%), where the percentages are of those energies' mean size. ", "method": "Plane-wave PAW DFT in our DFT code. rev-vdW-DF2 made the structures and vibrations, from starts that learned potentials proposed, and r²SCAN+rVV10, optB88-vdW and RPBE are single points on those structures. optB88-vdW is close kin to rev-vdW-DF2, so their agreement shows little. RPBE has no dispersion, so it binds large fragments too weakly, to the slab and to each other. A star marks what is adsorbed. Energies are electronic, with no zero-point energy unless they say so. PET-MAD ran with D3 dispersion. The slab is Mo64, with its lowest 32 atoms held, in a cell of 1.12 nm² by 22.5 Å, with a dipole correction. Its k-mesh is 2×2 shifted for structures and 3×3 for energies, which are extrapolated from a Gaussian smearing of 0.2 eV. Each energy had a search for lower electronic states. rev-vdW-DF2's also tested for a magnet, and the other methods have spin only where it found one. In a bond or a structure the slab's atoms are marked (s) and the layer's (l), and z is from the slab's highest atom under the layer alone. Atoms count as bonded within 1.22 times the sum of their covalent radii plus 0.1 Å, and hollows of different stacking aren't told apart. Wavenumbers are with the slab held still, so by the reduced mass the stretch of a bond to one of its atoms is too low, by up to about half where that atom is much the lighter. The layer is held still too, so the stretch of a heavy atom's bond to one of its light atoms can be several times too low. The layer's copies are spectators, and whatever the equation names is added to them. Every structure has that same count, which stay whole on the slab but are arranged anew, and its energy is taken against the layer alone, as its own search arranged it, which needn't be the lowest way. What is added can squeeze the spectators into the rest of a small cell, which can cost more than on a wide face at this coverage. Only a metal atom that is added, bare or in a complex, may bond to spectators, and not if one of its ligands is their like. Any other bond to one counts as another species, and so as another step. Whether such a layer would form, or last at a process's temperature, isn't tested here.", "the_layer_alone_in_rev-vdW-DF2": {"copies_by_their_bonds": {"O to 3 Mo": 11, "O to 4 Mo": 1}}, "known_errors": ["Against 9 binding energies of H, O and small molecules on Ru, Rh and Ir, derived from measurements, the mean absolute error was 0.33 eV (29% of the mean size) in rev-vdW-DF2, 0.49 (43%) in r²SCAN+rVV10, 0.33 (29%) in optB88-vdW and 0.29 (25%) in RPBE. In rev-vdW-DF2, all of them were too strong. RPBE's error is mostly that of NH₃ and two alkanes, which it binds too weakly or not at all. In rev-vdW-DF2, 7 differences between them of over 0.2 eV (0.61 on average) were 25% off, and 100% had the right sign. So rev-vdW-DF2 missed our pass mark (0.2 eV and 25%, with differences under 50% off and 85% right in sign). Trends between faces are barely tested. No measured case had a halogen, a precursor or a large ligand, or was on Mo or a compound.", "That check is of clean faces. Among spectators only two values were checked, water's binding among O on Ru and CO's barrier to burning among O on Rh (with 0.44 of a layer, against the measured 0.5), and the mean absolute error was 0.18 eV (20% of the mean size) in rev-vdW-DF2, 0.33 (37%) in r²SCAN+rVV10, 0.18 (21%) in optB88-vdW and 0.27 (30%) in RPBE. These are too few for a pass.", "A lower arrangement may exist. A fragment that is no step's reactant has seldom had such a start.", "Of 161 random states and tops on covered faces, a search twice as long from another seed found one lower by over 0.1 eV for 29 (18%), by 1.12 eV at most, and only a higher one for 25. It found one for 1 of the 2 that had none.", "In 14 random cases with no spin in the narrower cells, VASP's r²SCAN+rVV10 gave the saddles' heights over their two ends within 0.008 eV of this program's on average (1.0% of their mean size), and 0.04 eV at worst."], "search": "The learned potential PET-MAD relaxed 72 starts, and then 32 changes to the lowest. Another learned potential relaxed the lowest again. DFT relaxed 5 of the proposed structures.", "reaction": "HF(g) → HF*", "its_energy_eV": {"covered": {"rev-vdW-DF2": -0.41, "r²SCAN+rVV10": -0.54, "optB88-vdW": -0.44, "RPBE": -0.04, "range": "0.50 eV, 140% of their mean size (0.13 eV without RPBE)", "signs": "agree"}, "clean": {"rev-vdW-DF2": -0.32, "r²SCAN+rVV10": -0.41, "optB88-vdW": -0.32, "RPBE": -0.05}}, "rise_from_the_clean_face_eV": {"rev-vdW-DF2": -0.09, "r²SCAN+rVV10": -0.13, "optB88-vdW": -0.12, "RPBE": 0.01, "range": "0.14 eV, of values near zero (0.04 eV without RPBE)", "signs": "too near zero to tell"}, "in_rev-vdW-DF2": {"bonded": "F to 1 Mo", "bonded_on_the_clean_face": "F to 1 Mo", "bonds_to_the_slab_Å": {"F1–Mo(s)": [2.43]}, "own_bonds_Å": {"F1–H2": 0.98}, "bader_charge_e": -0.01, "bader_charges_e": {"F1": -0.72, "H2": 0.71}, "work_function_eV": {"the_layer_alone": 5.94, "with_it": 5.88}, "wavenumbers_cm-1": "84 155 184 715 775 3086", "to_the_nearest_spectators_Å": ["H2–O(l) 1.65", "F1–O(l) 3.00", "F1–O(l) 3.25"], "structure_Å": "F1 0.00 0.00 2.25; H2 0.63 0.75 2.22; Mo(s) -0.25 0.59 -0.10; O(l) 1.22 1.70 1.02; O(l) -1.89 1.88 0.86; O(l) -0.62 -2.95 1.04"}, "run_times": ["a search for a fragment's layers with the learned potential PET-MAD (89 atoms): 1,288 s on 16 vCPUs (AMD EPYC).", "anneals by molecular dynamics, and relaxations with a learned potential, and not DFT (76 atoms): 125 s on one shared H100.", "relaxations with a learned potential, and not DFT, 2 runs (76 to 78 atoms): 1 to 2 s each on one shared H100.", "rev-vdW-DF2 relaxation of a slab in our DFT code, 9 runs (76 to 78 atoms): 40 to 153 s each on 16 vCPUs (AMD EPYC, Intel Xeon).", "rev-vdW-DF2 single point on a slab in our DFT code, with a search for lower electronic states, 3 runs (76 to 78 atoms): 17 to 520 s each on 16 vCPUs (AMD EPYC, Intel Xeon).", "a search for a fragment's poses with the learned potential PET-MAD (66 atoms): 83 s on 16 vCPUs (AMD EPYC).", "a search for a fragment's poses among spectators with the learned potential PET-MAD (78 atoms): 228 s on 16 vCPUs (AMD EPYC).", "r²SCAN+rVV10 single point on a slab in our DFT code, with a search for lower electronic states, 2 runs (76 to 78 atoms): 117 to 134 s each on 16 vCPUs (AMD EPYC).", "optB88-vdW single point on a slab in our DFT code, with a search for lower electronic states, 2 runs (76 to 78 atoms): 35 to 200 s each on 16 vCPUs (AMD EPYC, Intel Xeon).", "RPBE single point on a slab in our DFT code, with a search for lower electronic states, 2 runs (76 to 78 atoms): 31 to 107 s each on 16 vCPUs (AMD EPYC, Intel Xeon).", "rev-vdW-DF2 force constants of an adsorbate by finite differences in our DFT code (78 atoms): 241 s on 16 vCPUs (Intel Xeon)."]}